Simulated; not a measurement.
{"formula": "Rb2W2O7", "space_group": "P2_1/c", "property": "elastic stiffness", "method": {"name": "r²SCAN, from the stresses under strains of about 1% with the atoms relaxed, at 0 K", "program": "dft", "known_error": "In our tests of r²SCAN on semiconductors and insulators without moments, the bulk modulus was typically 6% from the measured one (167 crystals), and the shear modulus 4%, mostly too high (57)."}, "notes": ["The constants are the independent ones, in Voigt's notation, with x along a and y in the plane of a and b.", "The first three moduli are a polycrystal's, as Hill's means of Reuss's and Voigt's bounds, and they give the sound speeds and the Debye temperature. The hydrostatic bulk modulus is a single crystal's, in the limit of zero pressure. The minimum conductivity is Cahill's estimate of what vibrations alone would carry in the same solid fully disordered, at high temperature, and isn't the crystal's.", "An elastically stable crystal can still have unstable vibrations.", "The values leave out spin–orbit coupling.", "The remaining notes are on the crystal's structure and ground state.", "The gap in r²SCAN is typically 20 to 30% too narrow, by our tests."], "caution": "The crystal's structure or ground state is in some doubt; see the notes after the results.", "structure": {"cell": {"a": 3.955, "b": 14.24, "c": 6.049, "beta": 90.43}, "sites": [["Rb", "4e", 0.4874, 0.172, 0.1717], ["W", "4e", 0.0575, 0.5622, 0.7837], ["O", "2a", 0, 0, 0], ["O", "4e", 0.006, 0.5779, 0.0871], ["O", "4e", 0.0054, 0.6794, 0.6948], ["O", "4e", 0.491, 0.0532, 0.7236]], "relaxed_in": "r²SCAN", "starting_structure": "a calculated one from the Materials Project"}, "values": {"bulk_modulus_GPa": 55.7, "shear_modulus_GPa": 32.5, "young_modulus_GPa": 81.6, "poisson_ratio": 0.26, "elastically_stable": true, "elastic_constants_GPa": {"C11": 123, "C12": 28.1, "C13": 58.5, "C22": 54.1, "C23": 34.8, "C33": 152, "C44": 24.7, "C55": 59.0, "C66": 24.4, "C15": 4.8, "C25": -2.5, "C35": 0.1, "C46": -0.8}, "density_g_per_cm3": 6.34, "hydrostatic_bulk_modulus_GPa": 47.9, "bulk_modulus_bounds_GPa": [47.9, 63.5], "shear_modulus_bounds_GPa": [29.6, 35.4], "universal_anisotropy_index": 1.3, "bulk_over_shear_modulus": 1.71, "young_moduli_along_x_y_z_GPa": [94.9, 43.8, 114], "linear_compressibilities_along_x_y_z_per_TPa": [3.85, 15.5, 1.55], "longitudinal_sound_speed_km_per_s": 3.95, "transverse_sound_speed_km_per_s": 2.26, "mean_sound_speed_km_per_s": 2.52, "debye_temperature_K": 300, "minimum_lattice_thermal_conductivity_W_per_m_K": 0.76}, "ground_state": {"method": "r²SCAN", "program": "dft", "energy_above_hull_meV_per_atom": 0, "magnetic_order": "none"}, "notes_on_the_results": {"notes": ["The remaining notes are on the crystal's structure and ground state.", "Learned potentials relaxed some other structures of this formula and put them higher, and DFT didn't calculate them, so one may still be lower."]}, "run_times": {"this_property": ["r²SCAN relaxation in a fixed cell for the elastic constants, 9 runs (22 atoms, 64 k-points): from 15 s (4 steps) to 30 s (6 steps) on 16 vCPUs (AMD EPYC), summing to 3.9 min."]}}